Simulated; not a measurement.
{"formula": "SrAgTeF", "space_group": "P4/nmm", "property": "Seebeck coefficient against doping and temperature", "of": {"carriers": "electrons"}, "method": {"name": "Boltzmann equation at a constant relaxation time, on HSE06's bands with spin–orbit coupling, as our own script fitted them to its levels and r²SCAN's", "program": "The DFT code and BoltzTraP2 26.3.1", "known_error": "In our only tests with gaps over 1 eV in r²SCAN, on three oxides and TiCoSb, whose gaps reach 2.2 eV, it fell short of all 14 measured coefficients, typically by a third. Our checks add no k-points between the lines that a note describes, so a value can occasionally be off by several times what they show, above all where many bands cross near an edge, as in a supercell."}, "notes": ["Each mass is that of one parabolic band with as many electrons and the same conductivity or Seebeck coefficient.", "The values without an axis are for grains of all orientations side by side.", "While one sign of carrier conducts, the coefficient depends on how the relaxation time changes with energy, and not on its length. The second set of values has scattering in proportion to the density of states, which in doped crystals missed measurements by more, nearly always falling short, and sometimes had the wrong sign.", "The highest power factor is sought among the dopings of 10¹⁷ to 10²¹ per cm³ that give the coefficient the carriers' own sign, and leave the Fermi level within 0.5 eV of the gap.", "Doping only moves the Fermi level in the static crystal's bands, which is crude at 10²¹ per cm³. Phonon drag and polarons are left out, and whether the crystal can be so doped or so heated isn't calculated.", "The remaining notes are on the crystal's structure and ground state.", "r²SCAN puts Cu's and Ag's filled d levels too high, so such a compound's gap is typically 0.6 to 1.1 eV too narrow, and can close.", "With spin–orbit coupling a gap in r²SCAN is usually too narrow, so it needn't be nearer the real one than the gap without."], "caution": "Some of these results are doubtful; see the notes after them.", "structure": {"origin_choice": 2, "cell": {"a": 4.333, "c": 9.697}, "sites": [["Ag", "2a", 0.75, 0.25, 0], ["Sr", "2c", 0.25, 0.25, 0.3657], ["Te", "2c", 0.25, 0.25, 0.8013], ["F", "2b", 0.75, 0.25, 0.5]], "relaxed_in": "r²SCAN", "starting_structure": "a calculated one from the Materials Project"}, "values": {"net_doping_per_cm3": [1e+18, 1e+19, 1e+20, 1e+21], "seebeck_coefficient_microvolt_per_K": {"300 K": [-317, -139, -38, null], "600 K": [-408, -218, -74, null], "900 K": [-464, -270, -108, null]}, "seebeck_coefficient_with_scattering_by_density_of_states_microvolt_per_K": {"300 K": [-269, -99, -15, null], "600 K": [-355, -167, -33, null], "900 K": [-405, -212, -53, null]}, "seebeck_coefficient_by_axis_microvolt_per_K": {"a": {"300 K": [-316, -138, -37, null], "600 K": [-407, -217, -74, null], "900 K": [-463, -269, -108, null]}, "c": {"300 K": [-318, -140, -39, null], "600 K": [-411, -220, -76, null], "900 K": [-466, -273, -108, null]}}, "conductivity_over_relaxation_time_1e18_per_ohm_m_s": {"300 K": [0.11, 1.0, 8.5, null], "600 K": [0.1, 0.98, 8.2, null], "900 K": [0.093, 0.91, 7.8, null]}, "conductivity_over_relaxation_time_by_axis_1e18_per_ohm_m_s": {"a": {"300 K": [0.12, 1.1, 9.1, null], "600 K": [0.11, 1.1, 8.8, null], "900 K": [0.1, 0.98, 8.3, null]}, "c": {"300 K": [0.088, 0.86, 7.3, null], "600 K": [0.083, 0.82, 7.1, null], "900 K": [0.078, 0.77, 6.7, null]}}, "undoped_seebeck_coefficient_microvolt_per_K": {"900 K": -502}, "undoped_seebeck_coefficient_with_scattering_by_density_of_states_microvolt_per_K": {"900 K": -1038}, "undoped_seebeck_coefficient_by_axis_microvolt_per_K": {"a": {"900 K": -319}, "c": {"900 K": -1218}}, "undoped_conductivity_over_relaxation_time_1e18_per_ohm_m_s": {"900 K": 2e-05}, "undoped_conductivity_over_relaxation_time_by_axis_1e18_per_ohm_m_s": {"a": {"900 K": 2.4e-05}, "c": {"900 K": 1.2e-05}}, "undoped_carriers_of_each_sign_per_cm3": {"900 K": 160000000000000.0}, "fermi_level_above_the_conduction_band_bottom_eV": {"300 K": [-0.03, 0.06, 0.27, null], "600 K": [-0.11, 0.02, 0.26, null], "900 K": [-0.23, -0.03, 0.24, null]}, "conductivity_mass_in_electron_masses": {"300 K": [0.26, 0.27, 0.33, null], "600 K": [0.28, 0.29, 0.34, null], "900 K": [0.3, 0.31, 0.36, null]}, "seebeck_mass_in_electron_masses": {"300 K": [0.25, 0.25, 0.27, null], "600 K": [0.26, 0.26, 0.28, null], "900 K": [0.27, 0.27, 0.29, null]}, "highest_power_factor_over_relaxation_time_1e10_W_per_m_K2_s": {"300 K": 2.0, "600 K": 5.4, "900 K": 9.5}, "doping_at_that_power_factor_per_cm3": {"300 K": 1e+19, "600 K": 3e+19, "900 K": 6e+19}, "seebeck_coefficient_at_that_power_factor_microvolt_per_K": {"300 K": -131, "600 K": -140, "900 K": -140}, "gap_of_these_bands_eV": 1.98}, "ground_state": {"method": "r²SCAN", "program": "dft", "energy_above_hull_meV_per_atom": 0, "magnetic_order": "none"}, "notes_on_the_results": {"notes": ["The bands are r²SCAN's, corrected by a fit to HSE06's own levels at 47 k-points. Near the edges the fit misses a point that is left out of it by about 1 meV, on average.", "The bands have a gap of 1.98 eV, against a gap of 1.65 eV in r²SCAN with spin–orbit coupling.", "Within 0.3 eV of their bottom, the conduction bands have minima at Γ (one valley).", "The sums count the calculated bands' states within 1.2 eV of the band edges, with BoltzTraP2's limit on the Fermi function's argument (fd._FD_XMAX) set to 60. For the second set, our script finds the mean squared velocity at each energy in bins of 0.005 meV, on up to eight randomly shifted k-meshes.", "BoltzTraP2 interpolated the bands from 221 k-points that symmetry leaves distinct, and misses further points near the edges by about 1 meV. The crystal's lattice planes lie up to 9.7 Å apart, so each k-point near a band edge was put on a line of 12 across the zone, at right angles to those planes. As a check, the sums were repeated with lines of half as many, and with a Fourier series that is smoother from one line to the next, each time with other random shifts. That changes the given tables of Seebeck coefficients and conductivities by 1% or less, with a coefficient's size taken as at least 86 μV/K and at most 500.", "The undoped values hang on the gap, and the coefficient above all on the assumption that electrons and holes have the same relaxation time. At 900 K they hold only for a perfect crystal, since a real one's defects can outnumber so few carriers. At 300 and 600 K so few carriers cross the gap that they aren't given.", "A null Seebeck coefficient at one doping is where the Fermi level would lie over 0.5 eV beyond the gap, which wasn't calculated."]}, "run_times": {"this_property": ["r²SCAN+SOC single point with band energies, 4 runs (8 atoms, 64 k-points): from 13 s (bands at 59 k-points) to 24 s (bands at 114 k-points) on 16 vCPUs, summing to 66 s.", "r²SCAN+SOC single point with band energies, 2 runs (8 atoms, 64 k-points): 17 s (bands at 6 k-points) and 22 s (bands at 7 k-points) on 4 vCPUs (AMD EPYC).", "Gaussian-process model of a hybrid's correction to the bands, 3 runs: 1 s each on 4 vCPUs (AMD EPYC), summing to 3 s.", "HSE06+SOC single point with band energies, 2 runs (8 atoms, 18 k-points, light settings): 1.8 min (bands at 18 k-points) and 2.2 min (bands at 23 k-points) on 16 vCPUs (AMD EPYC).", "BoltzTraP2, band interpolation and Boltzmann transport, 3 runs (8 atoms, 4 bands): from 13 s to 15 s (both of those: 221 irreducible k-points) on 4 vCPUs (AMD EPYC), summing to 43 s.", "BoltzTraP2, band interpolation and search for valleys (8 atoms, 4 bands, 113 irreducible k-points): 5 s on 4 vCPUs (AMD EPYC).", "Together these used 89 vCPU-minutes."]}}